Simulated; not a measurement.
{"material": "amorphous B₅₅C₂₈N₁₇ at 2.530 g/cm³", "nominal_atomic_percent": {"B": 55.0, "C": 28.0, "N": 17.0}, "how_its_cells_were_made": "Learned potentials (NEPs) cooled 6 melts of about 100 atoms (starting temperature 3600 to 4200 K) at 7.9 to 140 K/ps, at the stated density. Of several coolings of each, the amorphous one of lowest energy was annealed by the learned potential PET-MAD. The amorphous ones were 6 from NEP89. VASP, in r²SCAN+rVV10 without spin, then relaxed each glass's atoms at 0 K. Springs hindered gas molecules from forming while it was hot. The density is an input. So fast a quench leaves far more dangling bonds than a real film has, and the composition may really crystallise or unmix.", "cell": "Number 3 of 6. One cell's values scatter about the glass's.", "atoms_in_the_cell": {"B": 55, "C": 28, "N": 17}, "structure": {"method": "A learned potential's quench, last relaxed in r²SCAN+rVV10 by our DFT code.", "cubic_cell_side_angstrom": 9.155, "positions_angstrom": {"B": [[4.12, 7.57, 1.92], [7.62, 0.15, 5.99], [0.7, 0.0, 6.79], [4.38, 3.0, 1.18], [6.34, 8.25, 4.29], [6.2, 2.18, 4.66], [2.31, 2.06, 1.7], [1.59, 8.67, 0.85], [0.88, 4.01, 5.26], [7.21, 5.04, 1.57], [6.03, 2.7, 0.61], [4.14, 0.13, 5.24], [6.18, 6.17, 2.44], [2.36, 4.73, 7.5], [5.68, 4.76, 4.8], [7.8, 6.19, 8.3], [7.51, 3.43, 2.06], [2.88, 5.39, 5.44], [0.38, 3.68, 8.15], [7.18, 6.53, 6.06], [9.15, 4.92, 3.93], [8.05, 8.99, 8.69], [3.99, 7.37, 6.81], [3.5, 5.08, 0.34], [7.79, 4.54, 6.34], [4.28, 2.22, 4.23], [3.8, 5.22, 3.01], [1.7, 4.24, 3.48], [0.66, 3.78, 1.33], [2.57, 2.21, 7.62], [5.2, 0.18, 3.0], [4.41, 3.39, 6.46], [2.12, 7.53, 4.92], [5.0, 3.41, 8.61], [1.1, 6.0, 0.34], [3.95, 0.45, 0.72], [6.55, 1.07, 0.6], [2.98, 7.28, 8.3], [4.35, 6.99, 4.17], [6.0, 7.95, 0.23], [3.03, 8.95, 7.51], [4.52, 5.77, 7.42], [7.16, 3.63, 8.64], [6.12, 2.57, 2.27], [8.72, 2.52, 5.03], [9.14, 1.38, 1.67], [8.78, 7.9, 4.83], [8.05, 1.91, 6.86], [7.85, 8.83, 2.41], [2.63, 0.13, 3.02], [4.82, 0.82, 7.72], [8.28, 7.3, 1.07], [2.03, 1.5, 5.49], [5.66, 5.63, 0.79], [0.55, 6.36, 6.37]], "C": [[1.42, 0.78, 1.87], [8.96, 8.11, 3.33], [7.53, 1.58, 5.3], [0.71, 7.34, 1.14], [5.26, 5.71, 3.65], [5.16, 3.27, 5.12], [8.83, 6.36, 3.23], [8.41, 0.47, 7.31], [4.94, 5.01, 8.73], [2.05, 3.63, 2.02], [7.75, 4.94, 0.09], [3.11, 1.08, 4.47], [1.98, 0.85, 6.96], [5.41, 1.72, 3.33], [5.43, 0.21, 9.12], [8.11, 3.29, 7.47], [2.86, 8.59, 9.1], [4.25, 2.35, 7.59], [7.99, 0.5, 1.03], [2.38, 5.87, 8.67], [7.45, 7.55, 8.9], [3.46, 4.29, 1.66], [0.83, 7.3, 2.67], [2.14, 7.59, 3.36], [4.43, 8.92, 6.69], [0.88, 7.79, 5.85], [7.28, 7.9, 5.41], [0.14, 4.75, 0.16]], "N": [[4.9, 8.45, 4.31], [3.67, 4.73, 6.63], [8.81, 2.83, 1.79], [3.99, 8.99, 2.14], [5.34, 7.03, 1.26], [3.35, 6.82, 2.88], [7.74, 6.36, 2.23], [8.5, 4.11, 4.99], [6.5, 5.28, 5.9], [8.36, 5.96, 6.89], [3.53, 1.86, 1.04], [3.37, 6.87, 5.4], [0.99, 2.53, 5.21], [6.6, 8.74, 2.99], [1.78, 3.39, 7.84], [1.43, 5.19, 6.06], [2.85, 4.76, 4.09]]}}, "density": {"method": "It's an input.", "g_per_cm3": 2.53}, "pressure": {"method": "The static pressure at that density, in r²SCAN+rVV10 by our DFT code.", "known_error": "It was within 1.5 GPa of VASP's in 19 films. It depends on the quench, and isn't a prediction of a deposited film's stress.", "gpa": 0.1}, "thermal_conductivity": {"method": "Calculated by the harmonic theory of Allen and Feldman, in r²SCAN+rVV10 without spin, by our plane-wave PAW DFT code. That relaxed the cell's atoms again at its volume, to 0.003 eV/Å, and found its force constants by perturbation theory, at 500 eV and the k-point (¼, ¼, ¼). They were interpolated to 4×4×4 wavevectors, with the long-ranged forces of the Born charges. A mode's diffusivity sums its couplings to the others by the heat flux, and we gave that sum's delta function a Gaussian's standard deviation of 2.4 meV, which is four spacings of the lower half of the modes. The modes have Bose–Einstein statistics, and the structure is frozen at every temperature. Anharmonicity, the long free paths of sound waves, any electrons' heat and a film's interfaces are left out.", "known_error": "It failed its check, and can read far too low. For 17 films of silicon nitride, silicon and carbon at room temperature, it gave a median 0.7 of the measured value, and 0.4 to 1.0 for eight in ten. It told them apart no better than one constant does. Hydrogenated silicon came out at a third of the measured value, and a bulk diamond-like carbon at under a tenth. Three carbon films read 0.8 to 1.5 at room temperature, and 0.4 to 0.9 at 100 K.", "cautions": ["Some of these results are doubtful; see the notes after them."], "at_300_k_w_per_m_k": 1.82, "along_x_y_and_z_at_300_k_w_per_m_k": [1.81, 2.1, 1.55], "by_temperature_w_per_m_k": {"100 K": 0.448, "150 K": 0.836, "200 K": 1.22, "250 K": 1.55, "300 K": 1.82, "400 K": 2.21, "500 K": 2.46, "600 K": 2.62}, "notes_on_the_results": {"cautions": ["In this cell, halving or doubling the Gaussian changes the value at 100 K by 24%."]}}, "dielectric_response": {"method": "Perturbation theory in r²SCAN+rVV10 by our DFT code, on a shifted 2×2×2 mesh, with the ions' part from the harmonic modes at Γ. One soft mode can dominate that part in a cell.", "known_error": "These weren't checked against measurements, and defect levels in a quenched cell's gap can inflate them. In 16 cells the electronic constant was a median 7% above that of a method in VASP, and the static one 11%.", "electronic_dielectric_constant": 8.21, "static_dielectric_constant": 13.4, "mean_born_charges_e": {"B": 1.65, "C": -1.82, "N": -2.35}}, "run_times": ["r²SCAN+rVV10 relaxation, perturbation theory with a field and Allen–Feldman sums in our DFT code (100 atoms): 428 s on 16 vCPUs (AMD EPYC)."]}